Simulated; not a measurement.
{"formula": "AuSe", "space_group": "C2/m", "property": "relaxed structure and ground state", "method": {"name": "optB86b-vdW", "program": "VASP 6.6.1", "in_general": "The crystal is relaxed with density functional theory in VASP, a plane-wave PAW code, using optB86b-vdW, a nonlocal van der Waals functional, with spin. DFT starts from a learned potential's guess (PET-MAD or PET-OMat) where that lies near the starting structure, and from the starting structure too where the guess goes far. A few collinear magnetic orders are tried wherever a moment survives, and the relaxation keeps the starting symmetry unless such an order lowers it. All this is at 0 K, for perfectly ordered crystals, without zero-point energy, spin–orbit coupling or a Hubbard U. VASP gives the energies, forces and stresses, and our own optimiser moves the atoms and the cell, with the stress corrected for the finite cutoff.", "caveats": ["Another known form has the same space group, so a measurement may be of that."]}, "structure": {"cell": {"a": 8.092, "b": 3.744, "c": 6.429, "beta": 107.63}, "sites": [["Au", "2a", 0, 0, 0], ["Au", "2d", 0, 0.5, 0.5], ["Se", "4i", 0.1666, 0, 0.7368]], "relaxed_in": "optB86b-vdW", "starting_structure": "a measured one from the Crystallography Open Database", "before_relaxation": {"space_group": "C2/m", "cell": {"a": 8.355, "b": 3.663, "c": 6.262, "beta": 106.03}, "sites": [["Au", "2a", 0, 0, 0], ["Au", "2d", 0, 0.5, 0.5], ["Se", "4i", 0.162, 0, 0.732]]}}, "values": {"volume_Å3_per_atom": 23.2, "density_g_per_cm3": 9.87, "formation_energy_eV_per_atom": -0.049, "band_gap_eV": 0.0, "magnetic_order": "none"}, "measured": ["Measured at an unlisted temperature: a = 8.355 Å, b = 3.663 Å, c = 6.262 Å and β = 106.03° (Rabenau and Schulz, Journal of the Less Common Metals, 1976; COD 1510294). The relaxed volume is 0.8% larger. In the measured cell, the relaxed fractional coordinates put every atom within 0.05 Å of its measured place."], "notes_on_the_results": {"notes": ["Relaxed AuSe: space group C2/m, 4 atoms in the primitive cell, 23.20 Å³ per atom, 9.87 g/cm³", "Neighbours: Au1 has 6 Se (2 at 2.46 and 4 at 3.30 Å, the nearest two 180° apart). Au2 has 4 Se at 2.53 Å [AuSe₄ square, angles 85 to 95°]. Se has 5 Au (1 at 2.46, 2 at 2.53 and 2 at 3.30 Å). The shortest Au–Au distance is 3.72 Å.", "The strongest bonds, judged by their lengths, form layers, and the shortest contact between those is Au–Se at 3.30 Å. The longer bonds between the layers would make it count as three-dimensional if all were about 0.1 Å shorter, so calling it layered says little about how firmly the layers hold.", "Formation energy: −0.049 eV per atom, from fcc Au (space group Fm-3m) and trigonal Se (space group P3_121).", "Magnetism: no moments. No lower state came from starting with parallel spins.", "Band gap (optB86b-vdW): none, as the valence and conduction bands overlap, by at least 0.48 eV. The density of states at the Fermi level, averaged over about 0.1 eV, is 0.12 per eV per atom."]}, "run_times": {"this_calculation": ["VASP, optB86b-vdW single point, 3 runs (4 atoms, light settings): from 29 s (50 k-points, spin-polarised) to 66 s (240 k-points, spin-polarised) on 16 vCPUs, summing to 2.2 min.", "The learned potential PET-OMat, finite-difference Hessian to precondition DFT's relaxation, 3 runs (4 atoms): 8 to 12 s each on 4 vCPUs (Intel Xeon), summing to 29 s.", "VASP, optB86b-vdW relaxation, 3 runs (4 atoms): from 2.4 min (98 k-points, 6 steps) to 5.9 min (1,176 k-points, 3 steps) on 16 vCPUs, summing to 11 min.", "VASP, optB86b-vdW single point with band energies (4 atoms, 480 k-points, bands at 1,548 k-points): 3.8 min on 16 vCPUs (Intel Xeon).", "Together these used 4.6 vCPU-hours."]}}